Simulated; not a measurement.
{"formula": "KPrO2", "space_group": "R-3m", "property": "Seebeck coefficient against doping and temperature", "of": {"carriers": "electrons"}, "method": {"name": "Boltzmann equation at a constant relaxation time, on r²SCAN's bands with spin–orbit coupling", "program": "VASP 6.6.1 and BoltzTraP2 26.3.1", "known_error": "In our only tests with gaps over 1 eV in r²SCAN, on three oxides and TiCoSb, whose gaps reach 2.2 eV, it fell short of all 14 measured coefficients, typically by a third."}, "notes": ["The bands are VASP's, with its own PAW files, since our DFT code can't give spin–orbit coupling with the PAW files that we made to hold 4f in the core. So their gap without the coupling can differ from the ground state's.", "BoltzTraP2 interpolated the bands from 213 k-points that symmetry leaves distinct, and misses further points near the edges by about 1 meV.", "Each mass is that of one parabolic band with as many electrons and the same conductivity or Seebeck coefficient.", "The values without an axis are for grains of all orientations side by side.", "While one sign of carrier conducts, the coefficient depends on how the relaxation time changes with energy, and not on its length. The second set of values has scattering in proportion to the density of states, which in doped crystals missed measurements by more, nearly always falling short, and sometimes had the wrong sign.", "The highest power factor is sought among the dopings of 10¹⁷ to 10²¹ per cm³ that give the coefficient the carriers' own sign, and leave the Fermi level within 0.5 eV of the gap.", "Doping only moves the Fermi level in the static crystal's bands, which is crude at 10²¹ per cm³. Phonon drag and polarons are left out, and whether the crystal can be so doped or so heated isn't calculated.", "The remaining notes are on the crystal's structure and ground state.", "Pr is calculated as trivalent, with its 4f electrons held in the core, so their moment and levels are left out. Its PAW file is pslibrary's, regenerated with an added f projector that was set by agreement with VASP.", "Pr's filled 4f level can really lie above the anions' bands, and narrow the gap greatly.", "The gap in r²SCAN is usually too narrow, unless a real 4f level lies inside it."], "caution": "The crystal's structure or ground state is in some doubt; see the notes after the results.", "structure": {"cell": {"a": 3.663, "c": 18.761}, "sites": [["K", "3a", 0, 0, 0], ["Pr", "3b", 0, 0, 0.5], ["O", "6c", 0, 0, 0.2316]], "relaxed_in": "r²SCAN", "starting_structure": "a measured one from the Crystallography Open Database"}, "values": {"net_doping_per_cm3": [1e+18, 1e+19, 1e+20, 1e+21], "seebeck_coefficient_microvolt_per_K": {"300 K": [-552, -355, -169, -47], "600 K": [-642, -444, -251, -91], "900 K": [-696, -498, -302, -128]}, "seebeck_coefficient_with_scattering_by_density_of_states_microvolt_per_K": {"300 K": [-502, -306, -130, -28], "600 K": [-594, -396, -206, -59], "900 K": [-646, -448, -253, -87]}, "seebeck_coefficient_by_axis_microvolt_per_K": {"a": {"300 K": [-552, -355, -170, -48], "600 K": [-642, -445, -251, -92], "900 K": [-697, -499, -303, -130]}, "c": {"300 K": [-551, -354, -169, -46], "600 K": [-641, -443, -249, -89], "900 K": [-693, -495, -299, -123]}}, "conductivity_over_relaxation_time_1e18_per_ohm_m_s": {"300 K": [0.039, 0.39, 3.9, 37], "600 K": [0.038, 0.38, 3.8, 36], "900 K": [0.037, 0.37, 3.7, 36]}, "conductivity_over_relaxation_time_by_axis_1e18_per_ohm_m_s": {"a": {"300 K": [0.039, 0.39, 3.9, 37], "600 K": [0.038, 0.38, 3.8, 36], "900 K": [0.037, 0.37, 3.7, 36]}, "c": {"300 K": [0.04, 0.4, 3.9, 37], "600 K": [0.039, 0.38, 3.8, 36], "900 K": [0.037, 0.37, 3.7, 35]}}, "fermi_level_above_the_conduction_band_bottom_eV": {"300 K": [-0.1, -0.04, 0.04, 0.22], "600 K": [-0.26, -0.14, -0.01, 0.21], "900 K": [-0.43, -0.25, -0.07, 0.19]}, "conductivity_mass_in_electron_masses": {"300 K": [0.72, 0.72, 0.72, 0.77], "600 K": [0.74, 0.74, 0.74, 0.78], "900 K": [0.76, 0.76, 0.76, 0.79]}, "seebeck_mass_in_electron_masses": {"300 K": [1.6, 1.6, 1.6, 1.6], "600 K": [1.6, 1.6, 1.6, 1.6], "900 K": [1.6, 1.6, 1.6, 1.6]}, "highest_power_factor_over_relaxation_time_1e10_W_per_m_K2_s": {"300 K": 12, "600 K": 32, "900 K": 58}, "doping_at_that_power_factor_per_cm3": {"300 K": 2e+20, "600 K": 5e+20, "900 K": 9e+20}, "seebeck_coefficient_at_that_power_factor_microvolt_per_K": {"300 K": -130, "600 K": -136, "900 K": -133}, "gap_of_these_bands_eV": 4.04}, "ground_state": {"method": "r²SCAN", "program": "our DFT code", "energy_above_hull_meV_per_atom": 0, "magnetic_order_without_4f_moments": "none"}, "notes_on_the_results": {"notes": ["The bands have a gap of 4.04 eV, against a gap of 4.09 eV without spin–orbit coupling. The 4f electrons of Pr are held in the core. That leaves out their moments, which would scatter the carriers, and their levels, which may lie in the gap and trap them.", "Within 0.3 eV of their bottom, the conduction bands have minima at the zone-boundary point k = (0, 0.5, 1) (3 valleys). Here k is in the reciprocal axes of the conventional cell. Valleys with a barrier of under 15 meV between them count as one.", "The remaining notes are on the crystal's structure and ground state.", "Learned potentials relaxed some other structures of this formula and put them higher, and DFT didn't calculate them, so one may still be lower."]}, "run_times": {"this_property": ["VASP, r²SCAN single point, 2 runs (4 atoms): 15 s (64 k-points, light settings) and 37 s (256 k-points) on 4 vCPUs.", "VASP, r²SCAN single point with band energies (4 atoms, 196 k-points, bands at 106 k-points): 73 s on 4 vCPUs (AMD EPYC).", "VASP, r²SCAN+SOC single point with band energies, 3 runs (4 atoms, 196 k-points): from 84 s (bands at 39 k-points) to 3.4 min (bands at 144 k-points) on 16 vCPUs, summing to 7.7 min.", "BoltzTraP2, band interpolation and Boltzmann transport (4 atoms, 6 bands, 213 irreducible k-points): 6 s on 4 vCPUs (AMD EPYC).", "BoltzTraP2, band interpolation and search for valleys (4 atoms, 6 bands, 213 irreducible k-points): 4 s on 4 vCPUs (AMD EPYC).", "Together these used 2.2 vCPU-hours."]}}